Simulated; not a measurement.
{"formula": "RbAuF6", "space_group": "R-3", "property": "electronic permittivity and Born charges", "method": {"name": "HSE06 perturbation theory, with the ions held, on the structure from r²SCAN", "program": "dft", "known_error": "In our tests of HSE06 on 19 crystals without moments, the electronic permittivity was typically 2% from the measured one, and at worst 35% too low."}, "notes": ["The indices and the reflectance, at normal incidence, hold well below the gap and above the vibrations, and the polarisability is by Clausius and Mossotti's relation. A single permittivity is a mean over directions, and the single index and the reflectance follow from the mean electronic permittivity. The principal indices are listed lowest first, and the birefringence is their spread.", "Tensors have x along a and y in the plane of a and b, and a Born tensor is that of the atom at its site's listed position, with a row for each direction of the field.", "The structure's stability wasn't tested in HSE06.", "The values leave out spin–orbit coupling.", "The remaining notes are on the crystal's structure and ground state.", "In our tests on compounds of Rh, Ir, Pd, Pt or Au with oxygen or a halogen, the gap in r²SCAN was typically 30 to 50% narrower than HSE06's, which may itself be too wide."], "structure": {"cell": {"a": 7.623, "c": 7.556}, "sites": [["Rb", "3a", 0, 0, 0], ["Au", "3b", 0, 0, 0.5], ["F", "18f", 0.0558, 0.2234, 0.6505]], "relaxed_in": "r²SCAN", "starting_structure": "a calculated one from the Materials Cloud three-dimensional crystals database, as copied in the data set Massive Atomic Diversity"}, "values": {"electronic_permittivity": 2.4, "refractive_index": 1.55, "principal_refractive_indices": [1.538, 1.538, 1.57], "birefringence": 0.032, "reflectance_below_the_gap": 0.046, "electronic_polarisability_Å3_per_formula_unit": 9.62, "electronic_permittivity_tensor": [[2.36, 0, 0], [0, 2.36, 0], [0, 0, 2.47]], "born_charges_e": [{"site": "Rb", "mean": 1.35, "tensor": [[1.32, -0.08, 0], [0.08, 1.32, 0], [0, 0, 1.4]]}, {"site": "Au", "mean": 3.0, "tensor": [[2.89, 0.11, 0], [-0.11, 2.89, 0], [0, 0, 3.22]]}, {"site": "F", "mean": -0.72, "tensor": [[-0.37, 0.17, 0.15], [0.18, -1.03, -0.49], [0.12, -0.51, -0.77]]}]}, "ground_state": {"method": "r²SCAN", "program": "dft", "energy_above_hull_meV_per_atom": 0, "magnetic_order": "none"}, "run_times": {"this_property": ["HSE06 single point (8 atoms, 54 k-points): 8 s on 16 vCPUs (AMD EPYC).", "HSE06 DFPT permittivity and Born charges with their ground state (8 atoms, 54 k-points, further k-points of its own for the field's response): 30 s on 16 vCPUs (AMD EPYC).", "Together these used 10 vCPU-minutes."]}}